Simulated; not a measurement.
{"formula": "Na2PtSe2", "space_group": "Cmc2_1", "property": "point defect", "of": {"defect": "Se vacancy", "site": ["Se", "4a", 0, 0.0511, 0.2611]}, "method": {"name": "HSE06 supercell at one k-point, with the atoms held where r²SCAN left them after a search in PBEsol, and corrected for its size", "program": "VASP 6.6.1, with our DFT code for the band gap and the permittivities, our DFT code for the step to the valence-band top, and pydefect 0.10.1 for the correction", "known_error": "Seven anion vacancies' levels were 0.5 eV from measured ones on average. Any check of this hybrid's levels against measurement, here or in the notes, used r²SCAN's step from the supercell's highest filled level to the valence-band top. None was repeated with the hybrid's own step, which is used here. That step is calculated in our DFT code, and is taken to be the same in VASP."}, "notes": ["Charges from +2 to −2 were calculated, in a supercell of 50 atoms whose images lie 10.7 Å apart. There, at one mean-value k-point, away from Γ, VASP relaxed twelve defect structures with PBEsol, and then, with r²SCAN, the best at each charge that the defect held. A relaxation stops, often at its first step in the second functional, once it is predicted to gain under 4 meV more in the first or 8 meV in the second, and that gain is counted. One that runs out of steps may have up to 50 meV left. The size correction (after Kumagai and Oba) uses a static permittivity of 7.9 to 16.2 by axis. Of two sites it is on the one that is lowest at a charge of +2, by 0.07 eV in PBEsol. Its other charges were started only there, and on another site its levels may differ.", "Only the nearest neighbours are listed, so longer bonds may be left out.", "The remaining notes are on the crystal's structure and ground state.", "The gap in r²SCAN is typically 20 to 30% too narrow, by our tests."], "caution": "Some of these results are doubtful; see the notes after them.", "values": {"host_band_gap_eV": 1.83, "stable_charges": [1, 0, -1, -2], "transition_levels": [{"charges": "+1/0", "above_valence_band_eV": 0.36, "below_conduction_band_eV": 1.47}, {"charges": "0/-1", "above_valence_band_eV": 1.7, "below_conduction_band_eV": 0.13}, {"charges": "-1/-2", "above_valence_band_eV": 1.7, "below_conduction_band_eV": 0.13}]}, "structure": {"cell": {"a": 3.709, "b": 10.748, "c": 11.309}, "sites": [["Na", "4a", 0, 0.0618, 0], ["Na", "4a", 0, 0.3253, 0.2287], ["Pt", "4a", 0, 0.3632, 0.882], ["Se", "4a", 0, 0.0511, 0.2611], ["Se", "4a", 0, 0.2225, 0.503]], "relaxed_in": "r²SCAN", "starting_structure": "a calculated one from the Materials Project"}, "ground_state": {"method": "r²SCAN", "program": "our DFT code", "energy_above_hull_meV_per_atom": 0, "magnetic_order": "none"}, "notes_on_the_results": {"notes": ["VASP then ran HSE06 on five of the defect's structures and on the perfect cell, with the atoms held. Those are the states that were stable in r²SCAN or might become so, and the hybrid hasn't tested any other charge. The valence-band top is the perfect cell's highest level, moved by HSE06's own step from its k-point to the true top, and the gap of 1.8 eV is HSE06's by our DFT code. These values leave out spin–orbit coupling, which narrows the ground state's gap by 0.02 eV. The step from the perfect cell's highest filled level to the valence-band top is 0.20 eV, by two HSE06 runs in our DFT code on r²SCAN's structures: the perfect supercell at its one k-point, and the crystal's own cell on a k-mesh. Having only one k-point shifts that level, usually downwards through the exact exchange, and counting the step from it cancels that error.", "As the Fermi level rises through the gap, the defect's charge goes from +1 to 0, then −1, then −2. (+1/0) lies 0.36 eV above the valence-band top and 1.47 eV below the conduction-band bottom. (0/−1) lies 1.70 eV above the valence-band top and 0.13 eV below the conduction-band bottom. (−1/−2) lies 1.70 eV above the valence-band top and 0.13 eV below the conduction-band bottom.", "Counting from the valence-band top, the study from r²SCAN's energies, in the same gap, has (0/−1) at 1.62 eV; (−1/−2) at 1.64 eV.", "At a charge of +1, with one unpaired electron and 73% of the atoms' spin on two Pt and two Se, its 2 nearest Pt (at first 2.48 Å away) move by under 0.05 Å on average, and its 3 nearest Na (at first 2.96 Å away) move by under 0.05 Å on average. At a charge of 0, its 2 nearest Pt (at first 2.48 Å away) move by under 0.05 Å on average, and its 3 nearest Na (at first 2.96 Å away) move about 0.05 Å inwards. At a charge of −1, with one unpaired electron and 64% of the atoms' spin on two Pt, its 2 nearest Pt (at first 2.48 Å away) move about 0.05 Å inwards, and its 3 nearest Na (at first 2.96 Å away) move about 0.1 Å inwards. At a charge of −2, one Na atom nearby moves 1.0 Å towards the site, and then has 3 Se at 3.04 to 3.18 Å, 4 Pt at 3.16 to 3.52 Å and 3 Na at 3.33 to 3.63 Å.", "That near the conduction-band bottom, and at so high a charge, (−1/−2) may not lie in the gap at all, given the error of the correction for the cell's size.", "The charge −1 is stable by only 0.01 eV, which is within this method's error, so it may not be stable at all.", "The remaining notes are on the crystal's structure and ground state.", "An estimate puts this formula's other structure higher. It rests on a stored DFT result in our DFT code's r²SCAN+rVV10, shifted by a fit to the scale of our DFT code's r²SCAN. Only the shift depends on a structure that a learned potential relaxed."]}, "run_times": {"this_property": ["Our DFT code, r²SCAN single point (10 atoms, 48 k-points): 9 s on 4 vCPUs (AMD EPYC).", "Our DFT code, HSE06 single point with band energies (10 atoms, 96 k-points, bands at 4 k-points): 2.0 min on 16 vCPUs (AMD EPYC).", "Our DFT code, r²SCAN single point with band energies (10 atoms, 96 k-points, bands at 4 k-points): 14 s on 4 vCPUs (AMD EPYC).", "Our DFT code, r²SCAN DFPT Γ-point phonons, permittivity and Born charges with their ground state (10 atoms, 80 k-points, further k-points of its own for the field's response): 51 s on 16 vCPUs (AMD EPYC).", "pydefect, finite-size charge corrections, 17 runs: 2 to 4 s each on 4 vCPUs, summing to 40 s.", "Our DFT code, HSE06 single point of the perfect supercell for the step to the valence-band top (50 atoms, 1 k-point): 40 s on 16 vCPUs (Intel Xeon).", "Our DFT code, HSE06 single point with band edges for the step to the valence-band top (10 atoms, 105 k-points): 65 s on 16 vCPUs (Intel Xeon).", "Its runs, timed or not, include those on the perfect crystal, and the semilocal search for the defect's structures."]}}